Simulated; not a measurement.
{"material": "amorphous SiO₂/largely crystalline HfO₂ with an oxide layer of 50% Pa and 50% Ta, at 3.6×10¹⁴ cations/cm²", "family": "thinner and thicker dipole layers between amorphous silica and largely crystalline hafnia", "design": {"dopant": "Ta", "codopant": "Pa", "share": 50, "cations": 4}, "added_cations_1e14_per_cm2": {"Pa": 1.81, "Ta": 1.81}, "method": "Learned potentials made this structure. NEP89 quenched the two films, and PET-MAD relaxed them, and then, with every mass set to 25 u, melted the middle of the stack at 5000 K, held it at 3200 K for 4.5 ps, cooled it to 1400 K in 9 ps and then to 100 K, and relaxed it. r²SCAN at 500 eV (PAW, Γ point, dipole correction) then relaxed it for up to 12 steps, towards 0.12 eV/Å. Atoms tagged 0 stayed where the potentials put them, and those tagged 2 moved as one body. The undoped stacks' and crystalline oxides' values were calculated beforehand in the DFT code, with the same PAW files. A threshold shift is the vacuum step of a blank, which is the same stack with a layer of HfO₂, less this stack's. The blank's layer has as many cations as this one. What HSE06 adds to the blank is taken from a blank with eight. No cell was tested for whether bonds still join the silica to the hafnia.", "check_against_measurements": "At this dose the method failed its check. With La, Al and Y, mean shifts from the blank were 0.165 V off, where predicting no shift gives 0.166, though the three came out in the measured order. From the stack with no layer, which wasn't the check's zero, they were 0.05 V off. The measured values were interpolated or scaled from other doses, and the other elements and quantities are unchecked at this one. No measured shift was compared for Pa. Measured with Ta alone, in other stacks: about +0.1 V from a cap of unknown dose (Sato et al., VLSI Symposium 2008).", "limits": "There is no silicon channel, gate metal or fixed charge, and the layer was put at the interface by hand. The potentials have no explicit long-range electrostatics. PET-MAD's energies favour large dipoles more than r²SCAN's do, so it probably exaggerates differences between layers. The slab's free faces can set its gap. The melt's height is fixed by an assumed volume for each oxide, which the added thickness mostly repeats.", "note": "This is one small glass. Its step scatters from glass to glass by 0.6 to 1.2 V, depending on the layer, so only the mean of many is a prediction. A state's shares are as the DFT code divides it among the atoms, and another division would give other shares.", "zero_of_the_shifts": "The blank only adds HfO₂ to HfO₂, which should shift nothing, yet its vacuum step lies 0.21 ± 0.05 V from that of the stack with no layer, for an unknown cause. So the zero of these shifts is unsure by about that much, and those from the blank were mostly more negative than the measured ones.", "threshold_shift_of_all_cells_V": {"mean": -0.216, "standard_error": 0.064, "cells": 125, "mean_from_the_stack_with_no_layer": -0.003}, "r2SCAN": {"vacuum_step_hafnia_less_silica_eV": -2.189, "slab_gap_eV": 3.159, "highest_filled_state_shares": {"O": 0.9, "Si": 0.0, "Hf": 0.03, "Pa": 0.06, "Ta": 0.0}, "lowest_empty_state_shares": {"O": 0.1, "Si": 0.0, "Hf": 0.01, "Pa": 0.89, "Ta": 0.0}, "threshold_shift_V": 1.129, "largest_force_left_eV_per_angstrom": 0.106, "dopants": {"Pa": {"effective_coordination_number": 5.7, "oxygen_bond_angstrom": 2.217, "share_of_its_oxygens_on_Si": 0.15, "share_of_its_oxygens_on_Hf": 0.77}, "Ta": {"effective_coordination_number": 5.21, "oxygen_bond_angstrom": 1.938, "share_of_its_oxygens_on_Si": 0.45, "share_of_its_oxygens_on_Hf": 0.45}}, "Si_O_Si_bridges": 43, "oxygens_on_one_Si": 10, "O_O_bonds": 0}, "structure_from_the_learned_potentials": {"cell_angstrom": [10.5, 10.5, 28.0], "elements": "O O Si O O O O Si Si O O Si O O O Si O O Si Si Si O O Si O O O Si O O Si Si O O O O O Si Si O O O Si Si O O Si O O Si O O O O O O O O O Si O Si Si O O O O Si Si O O Si Hf O O O Hf Hf O O O Hf O Hf O Hf Hf O O Hf Hf O O O O Hf O O O O Hf Hf O Hf Hf O O O O O O O O O Hf Hf Hf Hf O O O O O Hf O O Hf O O O O Hf O O O Hf Hf O O O Hf O O O O O O O Pa O O O Ta O Pa Ta O O", "tags": "10001011101011000110110111110011001110110101000100010101111001010000100011221212111121222222212221121212211211221112122212211111111212221122122111111111111111", "positions_angstrom": [[9.74, 2.314, 11.147], [0.514, 7.755, 7.996], [7.578, 5.099, 6.035], [5.448, 2.96, 7.389], [10.287, 10.286, 10.859], [6.96, 9.418, 5.818], [9.115, 9.593, 13.022], [10.124, 2.758, 12.729], [2.634, 0.542, 9.456], [1.35, 4.02, 5.45], [8.614, 9.073, 15.412], [0.034, 3.964, 6.435], [1.311, 1.471, 9.623], [4.688, 8.931, 12.594], [3.249, 5.728, 5.681], [6.077, 6.374, 8.288], [7.47, 6.648, 5.461], [9.724, 6.09, 9.534], [10.269, 1.181, 10.056], [3.808, 7.034, 6.445], [5.299, 3.038, 10.953], [6.395, 4.1, 11.474], [5.039, 7.69, 5.616], [8.937, 9.597, 11.415], [8.88, 8.099, 10.904], [7.66, 10.326, 10.723], [5.909, 1.622, 10.447], [6.692, 5.694, 11.372], [6.71, 7.757, 7.722], [0.316, 5.029, 7.626], [6.355, 0.183, 9.799], [4.019, 9.106, 11.122], [4.504, 6.445, 7.819], [2.979, 3.756, 7.522], [9.8, 4.273, 13.316], [3.069, 10.422, 10.905], [8.289, 5.813, 11.683], [4.164, 3.02, 8.346], [9.518, 6.64, 11.023], [0.543, 6.688, 11.668], [4.05, 3.232, 5.198], [1.884, 6.021, 9.534], [5.555, 2.891, 5.782], [9.912, 9.104, 14.367], [9.461, 0.794, 8.629], [3.743, 1.508, 8.754], [9.966, 0.881, 7.099], [5.25, 9.476, 10.069], [0.534, 10.145, 6.787], [2.902, 4.169, 5.93], [2.411, 9.718, 8.526], [6.264, 6.242, 9.89], [6.595, 4.036, 5.27], [5.811, 6.523, 12.461], [0.008, 2.388, 6.822], [0.578, 10.094, 14.905], [1.725, 4.827, 14.533], [2.711, 5.203, 11.978], [3.083, 7.746, 11.01], [0.559, 6.25, 8.637], [9.084, 4.483, 5.869], [5.059, 7.583, 13.446], [1.488, 8.949, 7.44], [4.544, 3.778, 9.708], [8.576, 0.774, 6.289], [6.12, 1.372, 5.607], [6.996, 5.216, 7.57], [7.029, 0.372, 6.544], [2.092, 6.427, 11.104], [2.605, 8.134, 6.554], [6.599, 0.377, 8.168], [6.583, 7.89, 6.097], [1.819, 0.96, 15.788], [6.829, 7.49, 17.522], [6.454, 5.555, 22.794], [1.534, 0.307, 20.988], [4.728, 3.746, 18.69], [2.646, 9.054, 21.27], [4.189, 2.825, 12.115], [9.311, 3.805, 20.79], [3.711, 0.717, 16.578], [8.818, 7.379, 18.616], [6.633, 0.87, 16.407], [1.533, 3.53, 18.175], [4.011, 2.057, 22.758], [10.241, 0.222, 18.694], [0.059, 0.303, 22.375], [4.064, 0.307, 20.794], [9.26, 2.056, 22.75], [2.648, 2.056, 21.279], [7.895, 5.554, 21.266], [9.258, 5.559, 22.746], [6.455, 9.05, 22.795], [2.854, 2.222, 19.16], [1.202, 2.055, 22.802], [5.31, 0.301, 22.379], [4.062, 3.804, 20.795], [9.217, 6.835, 16.754], [0.07, 4.864, 18.185], [6.781, 3.802, 20.987], [1.795, 7.216, 18.29], [5.309, 7.302, 22.372], [3.789, 7.0, 14.251], [5.309, 3.803, 22.38], [7.897, 2.054, 21.272], [0.123, 8.397, 18.598], [8.15, 5.523, 19.17], [1.532, 3.805, 20.989], [3.383, 4.074, 17.172], [10.363, 7.534, 14.242], [9.309, 7.303, 20.783], [6.782, 0.303, 20.985], [8.099, 9.259, 19.133], [2.919, 8.823, 19.125], [3.187, 5.776, 15.669], [0.057, 3.804, 22.378], [6.903, 0.447, 18.316], [2.645, 5.556, 21.272], [1.201, 5.557, 22.796], [9.313, 0.308, 20.787], [5.266, 1.663, 18.709], [4.06, 7.302, 20.788], [6.454, 2.051, 22.798], [3.64, 0.3, 18.555], [7.99, 6.003, 14.757], [1.521, 0.203, 17.764], [8.962, 3.723, 18.538], [4.226, 4.313, 14.535], [2.406, 5.53, 19.185], [0.033, 2.262, 18.897], [7.862, 2.054, 19.189], [0.056, 7.304, 22.37], [5.361, 5.57, 19.064], [1.528, 7.305, 20.978], [4.012, 9.052, 22.745], [7.895, 9.053, 21.264], [8.349, 1.797, 15.545], [6.094, 8.013, 14.637], [6.779, 7.304, 20.977], [1.203, 9.051, 22.795], [5.004, 7.472, 18.73], [9.261, 9.055, 22.74], [4.01, 5.557, 22.75], [9.502, 1.803, 13.889], [5.96, 3.623, 17.088], [6.774, 2.508, 14.504], [3.737, 7.104, 17.282], [1.131, 2.648, 16.434], [10.133, 5.535, 15.001], [9.002, 0.583, 17.255], [5.364, 9.563, 18.558], [3.056, 2.014, 14.473], [2.844, 3.651, 13.191], [8.8, 3.439, 16.517], [5.049, 2.501, 15.606], [7.557, 7.534, 15.73], [1.427, 6.49, 16.454], [1.262, 2.746, 12.686]]}, "structure_after_r2SCAN": {"cell_angstrom": [10.5, 10.5, 28.0], "elements": "O O Si O O O O Si Si O O Si O O O Si O O Si Si Si O O Si O O O Si O O Si Si O O O O O Si Si O O O Si Si O O Si O O Si O O O O O O O O O Si O Si Si O O O O Si Si O O Si Hf O O O Hf Hf O O O Hf O Hf O Hf Hf O O Hf Hf O O O O Hf O O O O Hf Hf O Hf Hf O O O O O O O O O Hf Hf Hf Hf O O O O O Hf O O Hf O O O O Hf O O O Hf Hf O O O Hf O O O O O O O Pa O O O Ta O Pa Ta O O", "tags": "10001011101011000110110111110011001110110101000100010101111001010000100011221212111121222222212221121212211211221112122212211111111212221122122111111111111111", "positions_angstrom": [[9.655, 2.47, 10.946], [0.514, 7.755, 7.996], [7.578, 5.099, 6.035], [5.448, 2.96, 7.389], [10.286, 10.469, 10.937], [6.96, 9.418, 5.818], [9.029, 9.39, 12.863], [10.08, 2.792, 12.522], [2.601, 0.573, 9.422], [1.35, 4.02, 5.45], [8.57, 9.021, 15.242], [0.034, 3.964, 6.435], [1.295, 1.525, 9.536], [4.634, 9.063, 12.551], [3.249, 5.728, 5.681], [6.077, 6.374, 8.288], [7.47, 6.648, 5.461], [9.758, 5.986, 9.559], [10.259, 1.271, 9.994], [3.808, 7.034, 6.445], [5.374, 3.12, 10.914], [6.468, 4.192, 11.444], [5.039, 7.69, 5.616], [8.955, 9.622, 11.273], [9.066, 8.216, 10.538], [7.636, 10.338, 10.693], [5.977, 1.702, 10.416], [6.71, 5.797, 11.357], [6.71, 7.757, 7.722], [0.316, 5.029, 7.626], [6.348, 0.24, 9.779], [3.982, 9.207, 11.07], [4.504, 6.445, 7.819], [2.979, 3.756, 7.522], [9.709, 4.229, 13.223], [3.002, 10.496, 10.895], [8.282, 6.082, 11.7], [4.164, 3.02, 8.346], [9.557, 6.747, 10.947], [0.585, 6.827, 11.587], [4.05, 3.232, 5.198], [1.924, 6.07, 9.469], [5.555, 2.891, 5.782], [9.863, 8.96, 14.192], [9.461, 0.794, 8.629], [3.743, 1.508, 8.754], [9.966, 0.881, 7.099], [5.208, 9.574, 10.036], [0.534, 10.145, 6.787], [2.902, 4.169, 5.93], [2.411, 9.718, 8.526], [6.273, 6.299, 9.878], [6.595, 4.036, 5.27], [5.759, 6.617, 12.388], [0.008, 2.388, 6.822], [0.561, 9.944, 14.644], [1.662, 4.791, 14.339], [2.724, 5.267, 11.852], [3.11, 7.821, 10.943], [0.559, 6.25, 8.637], [9.084, 4.483, 5.869], [4.973, 7.675, 13.331], [1.488, 8.949, 7.44], [4.586, 3.822, 9.672], [8.576, 0.774, 6.289], [6.12, 1.372, 5.607], [6.996, 5.216, 7.57], [7.029, 0.372, 6.544], [2.115, 6.521, 11.018], [2.605, 8.134, 6.554], [6.599, 0.377, 8.168], [6.583, 7.89, 6.097], [1.769, 0.896, 15.433], [6.769, 7.462, 17.287], [6.357, 5.577, 22.441], [1.438, 0.329, 20.635], [4.667, 3.752, 18.35], [2.549, 9.076, 20.916], [4.247, 2.878, 12.052], [9.215, 3.827, 20.436], [3.653, 0.701, 16.226], [8.724, 7.418, 18.323], [6.569, 0.883, 16.046], [1.454, 3.474, 17.782], [3.915, 2.079, 22.405], [10.165, 0.226, 18.354], [-0.037, 0.325, 22.022], [3.968, 0.33, 20.441], [9.164, 2.078, 22.396], [2.552, 2.078, 20.925], [7.799, 5.576, 20.913], [9.162, 5.581, 22.392], [6.359, 9.072, 22.441], [2.77, 2.216, 18.821], [1.106, 2.077, 22.449], [5.214, 0.323, 22.026], [3.966, 3.826, 20.441], [9.153, 6.807, 16.514], [-0.027, 4.774, 17.586], [6.684, 3.824, 20.634], [1.725, 7.279, 17.976], [5.212, 7.324, 22.019], [3.673, 7.056, 14.042], [5.213, 3.825, 22.026], [7.801, 2.076, 20.918], [0.027, 8.438, 18.275], [8.123, 5.521, 18.832], [1.435, 3.827, 20.635], [3.297, 4.066, 16.881], [10.249, 7.375, 14.113], [9.213, 7.325, 20.43], [6.685, 0.325, 20.631], [8.012, 9.303, 18.791], [2.831, 8.868, 18.795], [3.118, 5.78, 15.425], [-0.04, 3.826, 22.024], [6.81, 0.457, 17.96], [2.549, 5.578, 20.919], [1.105, 5.579, 22.443], [9.217, 0.33, 20.434], [5.182, 1.665, 18.323], [3.963, 7.324, 20.435], [6.358, 2.073, 22.445], [3.552, 0.309, 18.2], [7.872, 5.947, 14.58], [1.448, 0.21, 17.426], [8.879, 3.709, 18.18], [4.186, 4.332, 14.341], [2.224, 5.559, 18.842], [-0.056, 2.275, 18.581], [7.761, 2.076, 18.831], [-0.04, 7.326, 22.016], [5.279, 5.57, 18.752], [1.432, 7.327, 20.624], [3.915, 9.074, 22.391], [7.799, 9.075, 20.911], [8.305, 1.778, 15.19], [5.965, 8.097, 14.552], [6.683, 7.326, 20.624], [1.107, 9.073, 22.441], [4.952, 7.483, 18.426], [9.164, 9.077, 22.386], [3.914, 5.579, 22.396], [9.523, 1.704, 13.599], [5.881, 3.625, 16.741], [6.738, 2.495, 14.154], [3.675, 7.106, 17.007], [1.018, 2.566, 16.076], [10.042, 5.423, 14.965], [8.947, 0.621, 16.915], [5.288, 9.573, 18.208], [2.982, 2.04, 14.207], [2.778, 3.694, 12.99], [8.728, 3.448, 16.138], [5.021, 2.47, 15.252], [7.472, 7.49, 15.485], [1.36, 6.538, 16.171], [1.21, 2.806, 12.415]]}, "run_times": ["melt and quench of 2 cells with the learned potential PET-MAD, 64 runs (158 atoms): 1,996 to 6,061 s each on 4 vCPUs (AMD EPYC, Intel Xeon).", "r²SCAN relaxation, 128 runs (158 atoms): 222 to 3,724 s each on 16 vCPUs (AMD EPYC, Intel Xeon).", "HSE06 single point, 4 runs (158 atoms): 370 to 707 s each on 16 vCPUs (AMD EPYC, Intel Xeon)."]}